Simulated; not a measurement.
{"formula": "La4Pd", "space_group": "I4/m", "property": "Bader charges", "method": {"name": "r²SCAN, with Bader's analysis of the density", "program": "our DFT code", "known_error": "In our tests on over 100 crystals, our DFT code's and VASP's mean charges of an element differed by 0.01 e in the median, and by about 0.3 e at most, in perchlorates, where our DFT code's match a calculation with all the electrons."}, "notes": ["A Bader charge is not an oxidation state: in a salt it's usually smaller, and in an alloy it also counts how the atoms share the space.", "Our own script averages the atoms' charges, and gives any maximum of the density on a bond between two like atoms of a non-metal or metalloid to those atoms.", "Electrons between the atoms, as in an electride, count as an atom's unless the density has a maximum there."], "caution": "The crystal's structure or ground state is in some doubt; see the notes after the results.", "values": {"mean_charges_e": {"La": 0.46, "Pd": -1.84}, "mean_basin_volumes_Å3": {"La": 33.4, "Pd": 31.7}}, "structure": {"cell": {"a": 9.326, "c": 3.8}, "sites": [["La", "8h", 0.2406, 0.4262, 0], ["Pd", "2a", 0, 0, 0]], "relaxed_in": "r²SCAN", "starting_structure": "a calculated one from the Alexandria database"}, "ground_state": {"method": "r²SCAN", "program": "our DFT code", "energy_above_hull_meV_per_atom": 51, "magnetic_order": "antiferromagnetic"}, "notes_on_the_results": {"notes": ["The remaining notes are on the crystal's structure and ground state.", "DFT often gives a metal weak moments that the real one lacks, so this one's may not be real."]}, "run_times": {"this_property": ["Our DFT code, r²SCAN single point with Bader charges, 2 runs (5 atoms, 648 k-points, spin-polarised): 54 to 83 s each on 16 vCPUs."]}}